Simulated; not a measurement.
{"formula": "KNbOBr2Cl2", "space_group": "C2", "property": "Bader charges", "method": {"name": "r²SCAN+rVV10, with Bader's analysis of the density", "program": "our DFT code", "known_error": "In our tests on over 100 crystals, our DFT code's and VASP's mean charges of an element differed by 0.01 e in the median, and by about 0.3 e at most, in perchlorates, where our DFT code's match a calculation with all the electrons."}, "notes": ["A Bader charge is not an oxidation state: in a salt it's usually smaller, and in an alloy it also counts how the atoms share the space.", "Our own script averages the atoms' charges, and gives any maximum of the density on a bond between two like atoms of a non-metal or metalloid to those atoms.", "The remaining notes are on the crystal's structure and ground state.", "The gap of a halide in r²SCAN+rVV10 is typically 25 to 35% too narrow, by our tests."], "values": {"mean_charges_e": {"K": 0.85, "Nb": 2.51, "O": -1.05, "Br": -0.53, "Cl": -0.62}, "mean_basin_volumes_Å3": {"K": 20.3, "Nb": 10.8, "O": 15.0, "Br": 35.0, "Cl": 32.1}}, "structure": {"cell": {"a": 12.836, "b": 3.995, "c": 7.286, "beta": 104.86}, "sites": [["K", "2a", 0, 0, 0], ["Nb", "2b", 0, 0.4383, 0.5], ["O", "2b", 0, 0.9973, 0.5], ["Br", "4c", 0.1475, 0.5066, 0.3265], ["Cl", "4c", 0.1326, 0.5045, 0.798]], "relaxed_in": "r²SCAN+rVV10", "starting_structure": "a calculated one from the Open Quantum Materials Database"}, "ground_state": {"method": "r²SCAN+rVV10", "program": "our DFT code", "energy_above_hull_meV_per_atom": 5, "magnetic_order": "none"}, "run_times": {"this_property": ["Our DFT code, r²SCAN+rVV10 single point with Bader charges (7 atoms, 225 k-points): 60 s on 4 vCPUs (Intel Xeon)."]}}